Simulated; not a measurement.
{"material": "amorphous Hf₇₆Ta₂₄ oxide", "family": "optical oxide films and glasses", "design": {"base": "Hf", "second": "Ta", "second_percent": 24, "third": null, "third_percent": 0, "fourth": null, "fourth_percent": 0}, "nominal_atomic_percent": {"Hf": 24.36, "O": 67.95, "Ta": 7.69}, "method": "One cell of this glass, which learned potentials quenched from the melt and DFT then relaxed. One cell's values scatter about the glass's. Springs kept the hot anions from pairing. So fast a quench leaves more disorder than a real glass has, and the composition may really crystallise or unmix. VASP then calculated the cells in r²SCAN+rVV10 at one k-point, without spin. A cell counts as relaxed if no force is over 0.15 eV/Å. A learned potential proposes how the ions follow a strain or a field, and directions in which it slides are pinned. That can leave one cell's modulus a fifth too high. The moduli are Voigt's averages, an upper bound. Neighbours are counted within 1.32 times the cation's usual distance to its three nearest anions, and their means are over the cations. The mean bond length averages each kind of bond's median. The formation energy is from the elements' crystals and molecules, whose runs had their own cutoff and k-meshes, with no correction. The electrons' responses are plain r²SCAN's. The spectrum is of independent electrons on a finer mesh, with the empty bands raised by HSE06's shift. Tauc's line is fitted where α is 30,000 to 200,000 per cm, and no gap is given where it ends well below the cells' lowest transitions. The index is at 633 nm, from ε∞ in a finite field, with that spectrum's dispersion.", "check_against_measurements": {"summary": "Against measurements on dense films and bulk glasses of oxides and oxynitrides, this method's mean error, and its root-mean-square error in a change, were: density 1% low and 5% (45 cases); Young's modulus 18% low and 21% (29 cases); index 1% high and 3% (34 cases); dielectric constant κ 3% low and 37% (76 cases); Tauc gap 13% low and 23% (31 cases, and 1 with no value). Over amorphous materials of all sorts, they were 1% high and 2% for 50 bond lengths, and 1% high and 13% for 53 coordination numbers. No formation energy or thermal conductivity was compared.", "properties": {"density": {"bar": "met", "least_change_taken_as_resolved": "12%"}, "Young's modulus": {"bar": "missed, with an error in a change of 21% (23% among films), against a bar of 11% and 64% for predicting no change", "least_change_taken_as_resolved": "26%"}, "refractive index": {"bar": "missed, with an error in a change of 4.1% among films, against a bar of 3.5% and 19% for predicting no change", "least_change_taken_as_resolved": "7%"}, "dielectric constant κ": {"bar": "missed, with an error in a change of 37% (45% among films), against a bar of 15% and 90% for predicting no change", "least_change_taken_as_resolved": "57%"}, "Tauc gap": {"bar": "missed, with an error in a change of 23%, against a bar of 9% and 39% for predicting no change", "least_change_taken_as_resolved": "26%"}, "mean bond length": {"bar": "missed, with an error in a change of 2.7% among films, against a bar of 2% and 22% for predicting no change", "least_change_taken_as_resolved": "4%"}, "mean coordination number": {"bar": "missed, with an error in a change of 13% (15% among films), against a bar of 10% and 69% for predicting no change", "least_change_taken_as_resolved": "17%"}}}, "atoms_in_the_cell": {"Hf": 24, "O": 68, "Ta": 8}, "density_g_per_cm3": 9.017, "mean_coordination": 6.188, "mean_bond_length_angstrom": 2.076, "formation_energy_ev_per_atom": -3.518, "static_dielectric_constant": 20.732, "refractive_index": 2.106, "tauc_gap_ev": 5.054, "electronic_dielectric_constant": 4.294, "hse06_gap_between_levels_at_gamma_ev": 5.006, "failures": ["It gave no elastic constants. They came out unstable, which this method's noise can cause."], "structure_from_the_learned_potential": {"cubic_cell_side_angstrom": 10.861, "positions_angstrom": {"Hf": [[2.329, 9.739, 6.493], [5.139, 5.719, 3.687], [0.428, 1.711, 7.374], [6.036, 2.666, 3.606], [3.898, 1.893, 0.502], [6.289, 8.875, 4.347], [2.103, 0.104, 9.504], [9.761, 10.334, 10.215], [0.457, 4.407, 10.394], [6.402, 0.598, 6.581], [3.962, 8.198, 1.684], [8.144, 0.239, 2.087], [3.994, 0.273, 3.355], [9.349, 2.039, 4.39], [7.715, 7.635, 1.891], [4.448, 6.895, 6.656], [9.23, 5.951, 4.492], [1.593, 7.351, 9.395], [3.333, 2.104, 5.918], [8.589, 4.118, 1.639], [6.626, 6.001, 9.106], [6.742, 3.853, 6.62], [10.341, 9.295, 4.89], [1.007, 3.39, 2.574]], "O": [[0.43, 6.475, 0.144], [5.258, 1.301, 2.064], [10.641, 7.332, 3.945], [3.971, 0.043, 10.338], [8.086, 7.722, 4.004], [3.906, 5.94, 2.038], [9.402, 8.09, 6.287], [0.31, 10.634, 6.136], [5.864, 10.368, 8.261], [5.368, 8.909, 0.296], [8.479, 9.738, 8.664], [7.1, 9.53, 2.576], [1.39, 8.32, 5.492], [10.454, 3.309, 1.157], [5.829, 7.317, 2.54], [7.532, 6.715, 0.051], [2.919, 7.441, 0.052], [0.087, 5.957, 8.629], [5.439, 4.152, 5.002], [0.967, 10.243, 0.17], [10.642, 8.418, 9.47], [6.492, 4.407, 2.737], [0.142, 0.409, 8.844], [4.092, 8.835, 6.384], [7.196, 9.572, 6.088], [0.109, 5.535, 5.857], [2.287, 5.207, 9.598], [1.418, 4.984, 3.619], [7.426, 4.188, 8.624], [0.405, 3.456, 8.508], [2.249, 7.692, 2.754], [5.027, 2.073, 6.837], [3.423, 6.217, 4.94], [8.024, 5.111, 5.832], [2.234, 9.135, 8.487], [1.938, 4.25, 1.005], [2.242, 1.948, 10.249], [5.798, 7.028, 5.131], [5.729, 0.222, 4.619], [7.313, 2.274, 5.167], [5.419, 5.229, 7.463], [2.902, 10.169, 1.866], [4.48, 3.718, 0.339], [9.19, 8.512, 0.67], [8.779, 5.972, 2.384], [2.443, 6.436, 7.442], [7.419, 1.929, 7.661], [7.955, 2.15, 2.634], [9.656, 3.958, 3.639], [8.513, 6.893, 8.607], [7.561, 10.623, 0.152], [4.976, 6.054, 10.132], [1.843, 3.33, 6.444], [7.307, 3.49, 0.297], [6.231, 7.609, 7.847], [9.035, 10.846, 4.029], [2.861, 0.306, 5.059], [0.606, 9.802, 3.247], [9.959, 0.273, 1.327], [9.885, 2.322, 6.211], [2.393, 1.713, 2.103], [9.367, 5.013, 10.641], [0.255, 1.626, 3.343], [4.469, 9.163, 3.489], [5.84, 1.563, 10.109], [2.4, 0.863, 7.501], [4.021, 2.339, 4.059], [9.027, 1.55, 9.92]], "Ta": [[1.094, 5.035, 7.303], [3.539, 5.34, 0.233], [9.526, 6.984, 10.313], [5.842, 10.4, 10.11], [7.486, 2.465, 9.609], [1.037, 0.141, 1.995], [8.011, 8.433, 7.485], [1.642, 6.792, 4.164]]}}, "structure_relaxed_by_dft": {"cubic_cell_side_angstrom": 10.789, "positions_angstrom": {"Hf": [[2.033, 9.699, 6.375], [5.229, 5.751, 3.683], [0.131, 1.796, 7.822], [5.926, 2.621, 3.718], [3.844, 2.128, 0.373], [6.342, 9.027, 4.147], [2.158, 0.044, 9.401], [9.731, 10.123, 10.035], [0.534, 4.365, 10.531], [6.27, 0.603, 6.498], [3.96, 8.191, 1.679], [8.046, 0.544, 1.853], [3.862, 0.352, 3.259], [9.348, 1.893, 4.489], [7.72, 7.684, 1.822], [4.429, 7.006, 6.558], [9.164, 5.867, 4.675], [1.602, 7.353, 9.354], [3.112, 2.072, 5.938], [8.552, 4.038, 1.929], [6.511, 6.0, 9.05], [6.61, 3.772, 6.71], [10.049, 9.058, 4.604], [1.322, 3.22, 2.678]], "O": [[0.424, 6.371, 0.26], [5.132, 1.484, 2.01], [10.57, 7.054, 3.771], [3.921, 0.167, 10.406], [8.218, 8.101, 3.827], [4.025, 5.915, 2.009], [9.223, 7.696, 6.078], [0.07, 10.333, 5.897], [5.654, 10.31, 8.165], [5.363, 8.938, 0.252], [8.462, 9.593, 8.448], [7.04, 9.684, 2.264], [1.302, 8.126, 5.421], [10.573, 3.442, 1.451], [5.866, 7.398, 2.535], [7.527, 6.561, 0.079], [2.855, 7.465, 0.106], [0.031, 6.005, 8.654], [5.489, 4.175, 5.003], [0.993, 10.103, 0.115], [10.573, 8.295, 9.392], [6.392, 4.282, 2.64], [0.234, 10.77, 8.647], [3.909, 8.859, 6.261], [7.16, 9.575, 5.989], [0.117, 5.498, 5.871], [2.259, 5.225, 9.6], [1.578, 4.804, 3.734], [7.258, 4.066, 8.864], [0.359, 3.605, 8.626], [2.301, 7.567, 2.75], [4.871, 2.071, 6.747], [3.536, 6.211, 4.875], [7.935, 5.039, 6.033], [2.294, 9.042, 8.393], [2.295, 3.979, 1.034], [2.14, 1.977, 10.022], [5.911, 7.141, 5.069], [5.667, 0.379, 4.473], [7.226, 2.212, 5.327], [5.356, 5.225, 7.483], [2.795, 9.977, 1.891], [4.685, 3.868, 10.738], [9.126, 8.442, 0.533], [8.457, 5.933, 2.61], [2.457, 6.443, 7.44], [7.267, 1.807, 7.719], [7.905, 2.207, 2.972], [9.491, 3.931, 3.843], [8.391, 6.79, 8.527], [7.62, 0.033, 10.589], [4.931, 6.376, 10.088], [1.859, 3.451, 6.569], [7.882, 2.546, 0.652], [6.144, 7.623, 7.777], [8.897, 0.001, 3.841], [2.725, 0.283, 4.966], [0.43, 9.543, 3.041], [9.892, 0.365, 1.16], [9.839, 2.255, 6.329], [2.417, 1.542, 1.987], [9.297, 4.834, 10.688], [0.321, 1.558, 3.377], [4.476, 9.213, 3.416], [5.766, 1.662, 10.021], [2.17, 0.88, 7.422], [3.793, 2.429, 4.055], [9.373, 1.65, 9.296]], "Ta": [[1.099, 5.059, 7.357], [3.619, 5.393, 0.206], [9.468, 6.781, 10.197], [5.763, 10.436, 9.995], [7.6, 2.334, 9.58], [0.975, 0.044, 1.924], [7.92, 8.289, 7.304], [1.648, 6.679, 4.147]]}}, "run_times": ["melt and quench on the learned potential PET-MAD-S 1.6 (with VASP's single points, to correct its pressure), 6 runs (100 to 103 atoms): 6,326 to 9,209 s each on 4 vCPUs (AMD EPYC, Intel Xeon).", "r²SCAN+rVV10 relaxation in VASP, 6 runs (100 to 103 atoms): 501 to 1,853 s each on 16 vCPUs (AMD EPYC, Intel Xeon).", "r²SCAN response to a field in VASP, 4 runs (100 to 103 atoms): 961 to 1,873 s each on 16 vCPUs (AMD EPYC, Intel Xeon).", "r²SCAN+rVV10 force constants in VASP, 4 runs (100 to 103 atoms): 586 to 810 s each on 16 vCPUs (AMD EPYC, Intel Xeon).", "r²SCAN+rVV10 elastic constants in VASP, with no result: 1,499 s on 16 vCPUs (AMD EPYC).", "HSE06 levels in VASP, 4 runs (100 to 103 atoms): 308 to 365 s each on 16 vCPUs (AMD EPYC, Intel Xeon).", "r²SCAN optical spectrum in VASP, 4 runs (100 to 103 atoms): 833 to 1,070 s each on 16 vCPUs (AMD EPYC).", "r²SCAN+rVV10 elastic constants in VASP, 5 runs (103 atoms): 929 to 1,603 s each on 16 vCPUs (AMD EPYC, Intel Xeon)."]}